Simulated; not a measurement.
{"subject": "Segregation of C in place of Si to the coincidence interface of B20 CoSi(001) with bcc Ta(110)", "series": ["Guests in place of Si at the coincidence interface of B20 CoSi(001) with bcc Ta(110), in which the guest changes", "C in place of Si at the interfaces of CoSi (B20), in which the other material or the faces that meet changes"], "method": "Plane-wave PAW r²SCAN, at a cutoff of 510 eV, with no spin–orbit coupling, zero-point energy or entropy. The periodic cell has 204 sites and one guest for every 1.15 nm² of the interface, 8.8 Å from its images. Its size is fixed, and its second interface, whose atoms are held, is 13.6 Å away across the CoSi. The learned potential PET-MAD proposed forms at the interface from 77 starts. r²SCAN relaxed 8 of those forms, mostly the likeliest to be lowest. The perfect crystal, in a cell of 128 sites, was searched likewise. Throughout, the perfect crystal included, the guest replaces one Si atom. It may prefer another sort of site, which isn't compared here. A guest beside a vacancy wasn't tried, and a large one may lie lower there. Nor was it tried on the sites of the Ta or inside that, where it may lie lower. Relaxations ran to 0.015 eV/Å, looser than the program's default, on 3 k-points with a Gaussian smearing of 0.25 eV. Each energy is a single point on 22 k-points, at a smearing of 0.15 eV, with a search for lower electronic states, extrapolated to no smearing. In those the program solves a few k-points and interpolates to the rest, which isn't its default, and the search's trials take a coarser mesh. The other cells' meshes are about as dense. The other methods are such single points on r²SCAN's lowest structures, scaled to their own volume of CoSi: PBEsol (390 eV, lengths × 1.0007) and RPBE (390 eV, lengths × 1.0174). Neighbours are an element's atoms up to 1.25 times as far as its nearest. A segregation energy is a form's energy less that of the guest's lowest form in the perfect crystal, so a negative one means that the interface binds it. Whether the guest would dissolve or precipitate isn't tested.", "known_errors": "In our tests on 6 cases at interfaces, twice the area moved the lowest segregation energy by 0.04 eV on average (8% of the mean size, and at most 0.11 eV), and the change in the work of separation by 0.07 eV on average (8% of the mean size, and at most 0.18 eV). Harder searches on other potentials found a form over 0.05 eV lower, in the bulk or at the interface, in none of 20 random cases, and on the faces in 4 of 20. None of those tests had a compound wire or SiO2. ", "lab_check": "Too few measurements could be compared to pass or fail our segregation energies at interfaces. Against the only one, a loosely measured enthalpy at Al's interface with Al₂O₃, r²SCAN bound the guest too weakly, by 57% of the measured size.", "clean_interface": {"method": "r²SCAN", "surface_cells_of_wire_and_partner": [6, 15], "angle_between_their_shortest_lattice_vectors_deg": 1.0, "wire_strain_percent": 0, "partner_principal_strains_percent": [2.7, -3.2], "wire_thickness_A": 13.6, "partner_thickness_A": 9.3, "wire_atoms_in_a_full_layer": 24, "wire_atoms_added_at_the_interface": 0, "wires_outer_layers": [{"atoms": 24, "spacing_from_the_partners_first_layer_A": 2.4}], "pairs_across_the_interface": {"Co-Ta": {"shortest_A": 2.35, "within_3.55_A": {"pairs_per_nm2": 30.4, "mean_A": 2.98}}, "Si-Ta": {"shortest_A": 2.47, "within_3.37_A": {"pairs_per_nm2": 27.8, "mean_A": 2.87}}}, "work_of_separation_J_m2": 3.81, "work_of_parting_one_layer_within_the_wire_J_m2": 3.12, "doubts": ["Some of these results are doubtful; see the notes after them."], "found_by": "learned potentials' searches over translations and the number of the wire's formula units, with the lowest forms relaxed in r²SCAN. The orientation and termination were chosen, and the interface was kept sharp.", "notes_on_the_results": {"doubts": ["It has an electronic state 0.09 eV a cell below the one in which it was relaxed."]}}, "doubts": ["Some of these results are doubtful; see the notes after them."], "in_the_perfect_crystal": [{"form": "in place of Si", "r²SCAN": {"site_without_the_guest": {"neighbours": "7 Co at a mean 2.35 Å and 6 Si at a mean 2.71 Å", "Voronoi_volume_A3": 10.6}, "guest_to_neighbours_A": {"Co": [2.01, 2.01, 2.01, 2.07], "Si": [2.68, 2.68, 2.68, 2.84, 2.84, 2.84]}, "guest_Voronoi_volume_A3": 9.4, "largest_move_of_the_host_A": 0.43, "guest_Bader_charge_e": -0.76}}], "at_the_interface": [{"form": "in place of Si, 0.7 Å from the plane", "such_places_per_nm2": 0.87, "r²SCAN": {"site_without_the_guest": {"neighbours": "5 Co at a mean 2.25 Å, 2 Ta at a mean 2.74 Å and 3 Si at a mean 2.55 Å", "Voronoi_volume_A3": 10.9}, "guest_off_that_site_A": 1.0, "guest_to_neighbours_A": {"Co": [1.83, 1.87, 1.89], "Ta": [2.11, 2.17]}, "guest_Voronoi_volume_A3": 9.3, "largest_move_of_the_host_A": 0.29, "guest_Bader_charge_e": -1.18, "segregation_energy_eV": -3.01}}, {"form": "in place of Si, on the plane", "such_places_per_nm2": 0.87, "r²SCAN": {"site_without_the_guest": {"neighbours": "5 Co at a mean 2.33 Å, 3 Ta at a mean 2.71 Å and 3 Si at a mean 2.67 Å", "Voronoi_volume_A3": 11.7}, "guest_off_that_site_A": 1.42, "guest_to_neighbours_A": {"Co": [1.9, 1.93], "Ta": [2.12, 2.14, 2.38, 2.54]}, "guest_Voronoi_volume_A3": 10.6, "largest_move_of_the_host_A": 0.33, "guest_Bader_charge_e": -1.4, "segregation_energy_eV": -2.35}}, {"form": "off its site, 0.3 Å from the plane, with one Si site left empty 2.1 Å away", "such_places_per_nm2": 0.87, "r²SCAN": {"site_without_the_guest": {"neighbours": "6 Co at a mean 2.32 Å, 5 Si at a mean 2.66 Å and 1 Ta at a mean 2.75 Å", "Voronoi_volume_A3": 10.9}, "guest_off_that_site_A": 2.14, "guest_to_neighbours_A": {"Co": [1.86, 1.9], "Ta": [2.08, 2.22, 2.24]}, "guest_Voronoi_volume_A3": 10.4, "largest_move_of_the_host_A": 0.18, "guest_Bader_charge_e": -1.38, "segregation_energy_eV": -2.3}}, {"form": "in place of Si, 0.2 Å from the plane", "such_places_per_nm2": 0.87, "r²SCAN": {"site_without_the_guest": {"neighbours": "5 Co at a mean 2.34 Å, 3 Ta at a mean 2.73 Å and 3 Si at a mean 2.73 Å", "Voronoi_volume_A3": 11.9}, "guest_off_that_site_A": 1.01, "guest_to_neighbours_A": {"Co": [1.95, 1.96], "Ta": [2.12, 2.18, 2.48, 2.55]}, "guest_Voronoi_volume_A3": 11.0, "largest_move_of_the_host_A": 0.24, "guest_Bader_charge_e": -1.33, "segregation_energy_eV": -2.24}}, {"form": "in place of Si, 0.3 Å from the plane", "such_places_per_nm2": 0.87, "r²SCAN": {"site_without_the_guest": {"neighbours": "5 Co at a mean 2.40 Å, 4 Ta at a mean 2.87 Å and 3 Si at a mean 2.62 Å", "Voronoi_volume_A3": 12.1}, "guest_off_that_site_A": 1.19, "guest_to_neighbours_A": {"Co": [1.82, 1.91], "Ta": [2.09, 2.14, 2.22], "Si": [2.5, 2.67]}, "guest_Voronoi_volume_A3": 9.4, "largest_move_of_the_host_A": 1.35, "guest_Bader_charge_e": -1.4, "segregation_energy_eV": -2.18}}, {"form": "in place of Si, 0.2 Å from the plane (the roomiest site)", "such_places_per_nm2": 0.87, "r²SCAN": {"site_without_the_guest": {"neighbours": "5 Co at a mean 2.39 Å, 5 Si at a mean 2.91 Å and 4 Ta at a mean 3.08 Å", "Voronoi_volume_A3": 13.0}, "guest_off_that_site_A": 1.28, "guest_to_neighbours_A": {"Co": [1.86, 1.92], "Ta": [2.15, 2.18, 2.21]}, "guest_Voronoi_volume_A3": 11.3, "largest_move_of_the_host_A": 0.43, "guest_Bader_charge_e": -1.32, "segregation_energy_eV": -1.71}}, {"form": "in place of Si, 3.3 Å from the plane (the tightest site)", "such_places_per_nm2": 0.87, "r²SCAN": {"site_without_the_guest": {"neighbours": "7 Co at a mean 2.33 Å and 6 Si at a mean 2.75 Å", "Voronoi_volume_A3": 10.4}, "guest_to_neighbours_A": {"Co": [1.96, 1.97, 2.0, 2.12, 2.34], "Si": [2.28, 2.66, 2.81, 2.84]}, "guest_Voronoi_volume_A3": 9.1, "largest_move_of_the_host_A": 0.33, "guest_Bader_charge_e": -0.87, "segregation_energy_eV": -0.81}}], "lowest_form": {"segregation_energy_eV": {"r²SCAN": -3.01, "PBEsol": -2.77, "RPBE": -2.68}, "agreement": "The methods agree on the sign. In r²SCAN, PBEsol and RPBE the interface binds the guest. They span 0.33 eV, or 11% of the largest."}, "cohesion": {"method": "The cell is parted between its two materials by 13 Å of vacuum, with a dipole correction, and relaxed. The change in the work of separation is the guest's energy on the faces less that in its lowest form at the interface (Rice and Wang's measure), so a positive one strengthens it and a negative one embrittles it. This is ideal brittle parting, with no plasticity, and it matters only as far as the guest gathers there. r²SCAN relaxed 3 of the potential's forms on the faces. The two materials stay joined at the cell's second interface.", "lab_check": "This sort missed its lab check, of the sign of a guest's effect on adhesion. With the guest in the lowest form that counted on either face, r²SCAN (in some cases r²SCAN+rVV10) had the right sign in 12 of 13 cases where it lowers a measured adhesion, and in 6 of 11 where it raises one (3 of 11 before we found values on oxides' faces unsound, and stopped counting them). With the guest kept on the wire's face those were 9 of 13 and 9 of 11. Most of the measurements are loose, and a bare face can be far more reactive than a real one.", "doubts": ["Some of these results are doubtful; see the notes after them."], "with_the_guest_on_the_face_of_the_wire": {"form": "in place of Si, 0.4 Å beneath the outermost plane of the face of CoSi, though open to the vacuum", "r²SCAN": {"site_without_the_guest": {"neighbours": "5 Co at a mean 2.35 Å and 3 Si at a mean 2.66 Å"}, "guest_off_that_site_A": 0.57, "guest_to_neighbours_A": {"Co": [1.84, 1.95, 1.98, 1.99], "Si": [2.36, 2.89]}, "largest_move_of_the_host_A": 0.36, "guest_Bader_charge_e": -0.89, "change_in_work_function_eV": -0.01, "segregation_energy_eV": -1.44}, "change_in_work_of_separation_eV_per_guest": {"r²SCAN": 1.57, "PBEsol": 1.4, "RPBE": 1.34}, "at_this_coverage": {"r²SCAN": {"J_m2": 0.22, "percent_of_the_clean_work": 5.7}}, "agreement": "The methods agree on the sign. In r²SCAN, PBEsol and RPBE it raises the work of this parting, which isn't the easiest. They span 0.23 eV, or 15% of the largest."}, "with_the_guest_on_the_face_of_the_other_material": {"form": "0.3 Å beyond the outermost plane of the face of Ta, with one Si site left empty on the other face", "r²SCAN": {"site_without_the_guest": {"neighbours": "5 Co at a mean 2.35 Å and 3 Si at a mean 2.65 Å"}, "guest_to_neighbours_A": {"Ta": [2.07, 2.07, 2.2, 2.2, 2.46]}, "largest_move_of_the_host_A": 0.39, "guest_Bader_charge_e": -1.86, "change_in_work_function_eV": -0.02, "segregation_energy_eV": -3.37}, "change_in_work_of_separation_eV_per_guest": {"r²SCAN": -0.36, "PBEsol": 0.2, "RPBE": -0.36}, "at_this_coverage": {"r²SCAN": {"J_m2": -0.05, "percent_of_the_clean_work": -1.3}}, "agreement": "The methods disagree on the sign. In r²SCAN and RPBE it lowers the work of separation of the interface. In PBEsol it raises the work of separation of the interface. They span 0.56 eV, or 156% of the largest."}, "notes_on_the_results": {"doubts": ["In r²SCAN and RPBE, on the faces, the cell without the guest is magnetic, which may be an artefact.", "The clean CoSi parts more easily within itself, so this isn't where the joint would break, and its own atoms may also gain by staying on the other face."]}}, "structure": {"about": "The lowest form at the interface, relaxed in r²SCAN, in Å, from the guest outwards. The interface is normal to z.", "cell": [[8.764, 0.0, 0.0], [-4.382, 13.147, 0.0], [-0.828, -0.681, 22.894]], "atoms": "C 0.00 0.00 0.00; Co 1.29 0.08 -1.29; Co -0.14 1.83 -0.32; Co 0.12 -1.87 -0.22; Ta -1.44 -0.06 1.54; Ta 1.50 0.06 1.57; Si -0.09 -1.21 -2.50; Co -0.92 0.98 -2.57; Si -2.15 -1.94 -0.67; Si 2.17 -2.09 -1.07; Si 2.15 2.25 -0.82; Si -2.23 2.16 -1.14; Ta 0.58 2.77 1.76; Co -3.17 0.03 -1.17; Ta -0.64 -2.72 1.91; Si 3.37 0.07 -0.46; Si 1.33 0.98 -3.36; Ta -2.38 2.58 1.56; Ta 2.34 -2.66 1.65; Si -0.02 3.09 -2.43; Co -0.89 -3.34 -2.32; Co -2.18 -1.17 -3.35; Co 2.21 -1.19 -3.37; Ta -0.47 1.30 4.02; Ta 0.44 -1.29 4.06; Si -0.97 4.20 -0.22; Si -0.92 -4.26 -0.23; Co 3.43 1.04 -2.50; Co 1.23 4.34 -0.89; Si -3.07 0.94 -3.30; Ta -4.27 -0.03 1.74; Co 1.32 -4.35 -0.83; Co 4.32 -2.00 -0.37; Ta -3.52 -2.71 1.77; Si -0.86 0.13 -4.71; Co -4.32 2.14 -0.34; Si 1.32 -3.46 -3.17; Ta 2.45 1.27 4.05; Ta -2.51 -1.31 4.08; Co 0.02 -2.14 -4.58; Co -2.16 3.21 -3.34; Co 2.18 3.21 -3.32; Si 4.35 -1.22 -2.53; Co 0.01 2.31 -4.64; Ta -3.37 1.31 4.02; Ta 3.35 -1.35 4.04; Co 3.49 -3.41 -2.40; Co -3.06 4.37 -1.10; Si 3.67 -4.18 -0.21; Si -3.02 -3.41 -3.22; Ta 0.31 -5.32 1.87; Ta -0.34 5.34 1.93; Co 1.29 0.10 -5.55; Ta -1.37 3.90 4.08; Ta 1.28 -3.92 4.15; Si 3.52 0.14 -4.69; Co -0.91 5.37 -2.27; Ta 1.59 3.93 4.11; Si -4.42 3.14 -2.50; Ta -1.67 -3.96 4.17; Si 0.01 -5.61 -2.35; Ta -2.66 -5.26 1.65; Si 2.15 -2.07 -5.46; Ta -5.34 2.69 1.79; Si -2.23 -2.06 -5.45; Si 1.31 5.31 -3.14; Si -0.85 -4.27 -4.58; Si 2.17 2.35 -5.49; Co -3.10 0.10 -5.55; Si -2.22 2.34 -5.50; Ta -3.27 5.19 1.72; Ta 3.09 -5.31 1.95; Si -0.84 4.52 -4.62; Ta 1.43 0.00 6.38; Ta -1.48 -0.01 6.40; Co 4.41 -2.12 -4.61; Si -5.16 4.34 -0.29; Co -4.36 2.29 -4.64; Co -2.15 -5.58 -3.25; Co 2.22 -5.57 -3.26; Si 2.21 -6.54 -0.47; Ta 0.53 2.58 6.40; Si -3.01 5.36 -3.19; Si -0.04 -1.23 -6.82; Co -0.90 1.02 -6.83; Ta -0.64 -2.66 6.47; Co 1.29 -4.32 -5.46; Ta 4.18 -3.94 4.19; Ta -4.28 3.94 4.10; Co 1.29 4.47 -5.50; Si 3.54 -4.27 -4.60; Co 5.72 -4.27 -1.09; Ta -2.35 2.62 6.38; Ta 2.30 -2.61 6.48; Si 4.35 -5.63 -2.37; Si -0.02 3.16 -6.89; Co -0.90 -3.40 -6.73; Co 3.47 1.02 -6.83; Co -3.09 4.47 -5.50; Ta -4.43 -0.04 6.40; Ta -0.79 -6.57 4.19; Ta -3.54 -2.62 6.48; Co 4.48 -6.47 -0.16; Si 1.33 0.97 -7.71; Co -5.29 5.34 -2.37; Co -4.48 6.58 -0.24; Co 0.03 6.63 -4.52; Co -2.17 -1.16 -7.68; Co 2.21 -1.17 -7.70; Ta 2.11 -6.60 4.20; Si 4.34 -1.24 -6.84; Ta -0.37 5.21 6.46; Si -5.23 4.52 -4.63; Co 3.49 -3.40 -6.75; Si -3.04 0.97 -7.69; Ta 0.24 -5.29 6.55; Si 1.35 -3.43 -7.58; Ta -6.25 5.37 1.78; Co -2.16 3.20 -7.77; Co 2.22 3.20 -7.76; Ta -5.34 2.60 6.36; Co -0.90 5.38 -6.78; Si -4.40 3.16 -6.88; Ta 0.36 -1.27 8.68; Ta -2.65 -5.22 6.55; Si -0.02 -5.65 -6.79; Si 2.17 6.68 -5.40; Si -2.21 6.69 -5.41; Ta -3.28 5.23 6.43; Ta 3.15 -5.26 6.48; Ta -0.56 1.41 8.82; Co 5.68 -4.32 -5.46; Co 0.04 -2.11 -8.89; Co -4.35 6.65 -4.53; Si -0.85 0.13 -9.13; Ta -2.46 -1.21 8.76; Ta 2.41 1.23 8.84; Si 6.55 -6.50 -0.94; Ta 5.09 -6.54 4.19; Co 0.02 2.27 -9.06; Ta -3.42 1.36 8.63; Si 1.36 5.32 -7.65; Ta 3.32 -1.35 8.92; Ta 1.61 3.86 8.72; Co -2.16 -5.60 -7.65; Co 2.22 -5.59 -7.65; Ta 1.35 -3.94 8.80; Si 3.52 0.14 -9.08; Si -3.03 5.32 -7.67; Si 4.37 -5.64 -6.80; Ta -1.35 3.95 8.94; Si -0.84 -4.26 -8.93; Ta -1.70 -3.91 9.09; Co 1.26 0.06 -9.97; Si 5.72 -3.44 -7.60; Co -5.27 5.38 -6.78; Si -0.84 4.51 -9.09; Si -2.21 -2.05 -9.73; Co 4.39 -2.12 -8.95; Si 2.15 -2.06 -9.81; Co -4.33 2.27 -9.02; Si 2.18 2.33 -9.89; Co -3.07 0.09 -9.92; Ta -6.18 5.28 6.49; Ta -4.38 3.86 8.62; Si -2.22 2.34 -9.98; Ta 4.16 -3.98 8.77; Si 3.54 -4.27 -9.00; Co 1.29 -4.28 -9.76; Si 0.59 0.27 10.82; Co 1.32 4.50 -9.94; Co 1.39 -1.93 10.88; Co 0.06 6.64 -8.95; Co 1.29 2.53 10.83; Ta -0.76 -6.62 9.02; Ta 2.13 -6.65 8.83; Si -0.90 -1.87 11.15; Co -3.09 4.48 -10.00; Co -2.93 2.62 10.74; Si -5.21 4.50 -9.16; Co -0.94 0.99 -11.41; Si -4.00 0.17 10.79; Co -0.89 -3.31 -11.00; Co -3.16 -2.02 10.91; Si 0.34 -4.03 11.06; Co 3.50 1.05 -11.23; Si -0.02 3.19 -11.38; Si 0.46 4.82 10.85; Co -4.36 6.64 -8.96; Ta 5.02 -6.68 8.72; Si -2.20 6.72 -9.80; Si 2.22 6.69 -9.85; Co 5.68 -4.36 -9.77; Si 4.32 -1.25 -11.25; Co 3.49 -3.38 -11.16; Si -3.71 4.88 10.80; Si 0.01 -5.57 -11.17; Co -0.83 5.50 -11.17; Si -5.19 2.55 11.09; Co 1.36 -6.07 10.98; Si 4.93 -4.09 11.14; Si 4.42 -5.53 -11.44; Co -5.23 5.40 -11.44; Co 5.88 -6.10 10.91"}, "notes_on_the_results": {"doubts": ["r²SCAN gives CoSi moments here that are probably that functional's error, and which have moved its values at such interfaces by up to about 30%. So the other methods are the better guide.", "Some forms at the interface were set aside, since their host stayed below the clean cell's energy without the guest. So that cell isn't its own lowest form.", "A form at the interface that relaxed about 0.2 eV lower isn't counted, since in it the host took a lower form of its own, whose gain isn't in that figure.", "In r²SCAN, at the interface, the final single point has forces of up to 0.25 eV/Å, so the form may lie somewhat lower.", "In r²SCAN, at the interface, the cell without the guest is magnetic, which may be an artefact."]}, "run_times": ["relaxations with the learned potential PET-MAD, which propose the guest's sites, 3 runs (128 to 204 atoms): 89 to 617 s each on 16 vCPUs (AMD EPYC, Intel Xeon).", "r²SCAN relaxation, 3 runs (128 atoms): 131 to 306 s each on 8 vCPUs (AMD EPYC).", "r²SCAN single point, with a search for lower electronic states, in the DFT code, 3 runs (128 to 204 atoms): 32 to 359 s each on one H200.", "r²SCAN single point, with a search for lower electronic states, in the DFT code (128 atoms): 814 s on 16 vCPUs (Intel Xeon).", "PBEsol stresses of the perfect crystal, for its lattice, in the DFT code (8 atoms): 11 s on 16 vCPUs (AMD EPYC).", "PBEsol single point, with a search for lower electronic states, in the DFT code, 2 runs (128 atoms): 222 to 418 s each on 16 vCPUs (AMD EPYC, Intel Xeon).", "RPBE stresses of the perfect crystal, for its lattice, in the DFT code (8 atoms): 11 s on 16 vCPUs (AMD EPYC).", "RPBE single point, with a search for lower electronic states, in the DFT code, 2 runs (128 atoms): 160 to 271 s each on 16 vCPUs (AMD EPYC).", "r²SCAN relaxation, 2 runs (204 atoms): 19 to 52 s each on one H200.", "r²SCAN relaxation, 11 runs (204 atoms): 373 to 1,486 s each on 16 vCPUs (AMD EPYC, AMD EPYC 9755, Intel Xeon, Intel Xeon 6975P-C).", "r²SCAN single point, with a search for lower electronic states, in the DFT code, 7 runs (204 atoms): 2,516 to 4,796 s each on 32 vCPUs (AMD EPYC).", "PBEsol single point, with a search for lower electronic states, in the DFT code, 3 runs (204 atoms): 27 to 64 s each on one H100.", "PBEsol single point, with a search for lower electronic states, in the DFT code, 2 runs (204 atoms): 28 to 53 s each on one H200.", "RPBE single point, with a search for lower electronic states, in the DFT code, 3 runs (204 atoms): 42 to 57 s each on one H100.", "RPBE single point, with a search for lower electronic states, in the DFT code, 2 runs (204 atoms): 33 to 64 s each on one H200.", "r²SCAN relaxation, 4 runs (204 atoms): 49 to 60 s each on one H100.", "r²SCAN single point, with a search for lower electronic states, in the DFT code, 2 runs (204 atoms): 146 to 156 s each on one H100."]}